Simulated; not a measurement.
{"series": "on several surfaces: first AlEt₃ monomer binds at X–H and loses Et as C₂H₆; and in this step the radical H takes a hydrogen from the grafted group's Et", "what_changes": "the surface", "about": "These values are gathered from the members' own records, and the series may have further members that aren't given here. A pair of members is compared in the methods that have both. The methods disagree on it if two put it in opposite orders, each by more than any stated margin, and it's otherwise too close to tell if one is within that margin. Signs are counted likewise. A percentage is null where the mean size is within the margin. Agreement between methods doesn't show that they're right.", "quantities": [{"quantity": "the barrier from the lowest earlier minimum on the surface to the saddle, in eV", "methods_and_checks": ["Plane-wave PAW DFT on slabs in VASP 6.6.1, with no zero-point terms. A learned potential proposed the structures, r²SCAN+rVV10 converged them, and any other method is a single point on those. This sort of step hasn't been checked against measurements. Where 17 of our saddles' energies from the gas were set against experiments, mostly for small molecules on silicon and metals, r²SCAN+rVV10 was off by 0.38 eV on average (70% of their mean size), and too low in 16. On the same structures the error was 0.30 eV (55%) in rev-vdW-DF2, 0.28 eV (51%) in RPBE. These checks, and any counts of repeated searches, are from calculations in our DFT code, another code. On our DFT code's structures for 81 cases, VASP's barriers and energies differed from that code's by a mean 0.016 eV in r²SCAN+rVV10 (1.4% of their mean size), by 0.009 eV or less in HSE06-D3(BJ) and RPBE (under 1%), and by 0.031 eV in rev-vdW-DF2 (3%). In the 38 quickest of 64 cases that were repeated whole, r²SCAN+rVV10's values differed by a median 0.013 eV (1%). But three of those searches ended with another path or site, and had values up to fourfold, or 1.5 eV, apart. RPBE has no dispersion term, so can put a state that dispersion binds, as it does a large adsorbed molecule, far too high. The methods' agreement is therefore also counted without it."], "members": [{"member": "AlN(10-10), with one NH₂ on each top Al and one H on each top N", "note": "Its radical was aimed by rule, with no wider search.", "r²SCAN+rVV10": 0.03, "HSE06-D3(BJ)": 0.08, "rev-vdW-DF2": -0.03, "RPBE": 0.0}, {"member": "α-cristobalite SiO₂(101) with 4.9 single silanols per nm²", "note": "Its radical was aimed by rule, with no wider search.", "r²SCAN+rVV10": 0.07, "HSE06-D3(BJ)": 0.15, "rev-vdW-DF2": -0.01, "RPBE": 0.03}], "agreement": {"margin": 0.03, "all methods but RPBE": {"on_each_member's_sign": {"agree": 0, "disagree": 0, "too_close_to_tell": 2}, "on_each_pair's_order": {"agree": 0, "disagree": 0, "too_close_to_tell": 1}}, "all methods": {"on_each_member's_sign": {"agree": 0, "disagree": 0, "too_close_to_tell": 2}, "on_each_pair's_order": {"agree": 0, "disagree": 0, "too_close_to_tell": 1}}, "HSE06-D3(BJ) against r²SCAN+rVV10": {"on_each_member's_sign": {"agree": 1, "disagree": 0, "too_close_to_tell": 1}, "on_each_pair's_order": {"agree": 1, "disagree": 0}, "mean_difference": 0.065, "mean_absolute_difference_as_percent_of_the_mean_size": 130.0, "mean_absolute_difference_in_changes_between_members_as_percent_of_their_mean_size": 75.0}, "rev-vdW-DF2 against r²SCAN+rVV10": {"on_each_member's_sign": {"agree": 0, "disagree": 0, "too_close_to_tell": 2}, "on_each_pair's_order": {"agree": 0, "disagree": 0, "too_close_to_tell": 1}, "mean_difference": -0.07, "mean_absolute_difference_as_percent_of_the_mean_size": 140.0, "mean_absolute_difference_in_changes_between_members_as_percent_of_their_mean_size": 50.0}, "RPBE against r²SCAN+rVV10": {"on_each_member's_sign": {"agree": 0, "disagree": 0, "too_close_to_tell": 2}, "on_each_pair's_order": {"agree": 0, "disagree": 0, "too_close_to_tell": 1}, "mean_difference": -0.035, "mean_absolute_difference_as_percent_of_the_mean_size": 70.0, "mean_absolute_difference_in_changes_between_members_as_percent_of_their_mean_size": 25.0}}}, {"quantity": "the largest rise on the whole way from the reactants to the products, any desorption included, in eV", "methods_and_checks": ["Plane-wave PAW DFT on slabs in VASP 6.6.1, with no zero-point terms. A learned potential proposed the structures, r²SCAN+rVV10 converged them, and any other method is a single point on those. This sort of step hasn't been checked against measurements. Where 17 of our saddles' energies from the gas were set against experiments, mostly for small molecules on silicon and metals, r²SCAN+rVV10 was off by 0.38 eV on average (70% of their mean size), and too low in 16. On the same structures the error was 0.30 eV (55%) in rev-vdW-DF2, 0.28 eV (51%) in RPBE. These checks, and any counts of repeated searches, are from calculations in our DFT code, another code. On our DFT code's structures for 81 cases, VASP's barriers and energies differed from that code's by a mean 0.016 eV in r²SCAN+rVV10 (1.4% of their mean size), by 0.009 eV or less in HSE06-D3(BJ) and RPBE (under 1%), and by 0.031 eV in rev-vdW-DF2 (3%). In the 38 quickest of 64 cases that were repeated whole, r²SCAN+rVV10's values differed by a median 0.013 eV (1%). But three of those searches ended with another path or site, and had values up to fourfold, or 1.5 eV, apart. RPBE has no dispersion term, so can put a state that dispersion binds, as it does a large adsorbed molecule, far too high. The methods' agreement is therefore also counted without it."], "members": [{"member": "AlN(10-10), with one NH₂ on each top Al and one H on each top N", "note": "Its radical was aimed by rule, with no wider search.", "r²SCAN+rVV10": 0.07, "HSE06-D3(BJ)": 0.14, "rev-vdW-DF2": 0.08, "RPBE": 0.07}, {"member": "α-cristobalite SiO₂(101) with 4.9 single silanols per nm²", "note": "Its radical was aimed by rule, with no wider search.", "r²SCAN+rVV10": 0.07, "HSE06-D3(BJ)": 0.2, "rev-vdW-DF2": 0.05, "RPBE": 0.11}], "agreement": {"margin": 0.03, "all methods but RPBE": {"on_each_member's_sign": {"agree": 2, "disagree": 0}, "on_each_pair's_order": {"agree": 0, "disagree": 0, "too_close_to_tell": 1}}, "all methods": {"on_each_member's_sign": {"agree": 2, "disagree": 0}, "on_each_pair's_order": {"agree": 0, "disagree": 0, "too_close_to_tell": 1}}, "HSE06-D3(BJ) against r²SCAN+rVV10": {"on_each_member's_sign": {"agree": 2, "disagree": 0}, "on_each_pair's_order": {"agree": 0, "disagree": 0, "too_close_to_tell": 1}, "mean_difference": 0.1, "mean_absolute_difference_as_percent_of_the_mean_size": 142.9, "mean_absolute_difference_in_changes_between_members_as_percent_of_their_mean_size": null}, "rev-vdW-DF2 against r²SCAN+rVV10": {"on_each_member's_sign": {"agree": 2, "disagree": 0}, "on_each_pair's_order": {"agree": 0, "disagree": 0, "too_close_to_tell": 1}, "mean_difference": -0.005, "mean_absolute_difference_as_percent_of_the_mean_size": 21.4, "mean_absolute_difference_in_changes_between_members_as_percent_of_their_mean_size": null}, "RPBE against r²SCAN+rVV10": {"on_each_member's_sign": {"agree": 2, "disagree": 0}, "on_each_pair's_order": {"agree": 0, "disagree": 0, "too_close_to_tell": 1}, "mean_difference": 0.02, "mean_absolute_difference_as_percent_of_the_mean_size": 28.6, "mean_absolute_difference_in_changes_between_members_as_percent_of_their_mean_size": null}}}, {"quantity": "the saddle's energy from the gas, in eV", "methods_and_checks": ["Plane-wave PAW DFT on slabs in VASP 6.6.1, with no zero-point terms. A learned potential proposed the structures, r²SCAN+rVV10 converged them, and any other method is a single point on those. This sort of step hasn't been checked against measurements. Where 17 of our saddles' energies from the gas were set against experiments, mostly for small molecules on silicon and metals, r²SCAN+rVV10 was off by 0.38 eV on average (70% of their mean size), and too low in 16. On the same structures the error was 0.30 eV (55%) in rev-vdW-DF2, 0.28 eV (51%) in RPBE. These checks, and any counts of repeated searches, are from calculations in our DFT code, another code. On our DFT code's structures for 81 cases, VASP's barriers and energies differed from that code's by a mean 0.016 eV in r²SCAN+rVV10 (1.4% of their mean size), by 0.009 eV or less in HSE06-D3(BJ) and RPBE (under 1%), and by 0.031 eV in rev-vdW-DF2 (3%). In the 38 quickest of 64 cases that were repeated whole, r²SCAN+rVV10's values differed by a median 0.013 eV (1%). But three of those searches ended with another path or site, and had values up to fourfold, or 1.5 eV, apart. RPBE has no dispersion term, so can put a state that dispersion binds, as it does a large adsorbed molecule, far too high. The methods' agreement is therefore also counted without it."], "members": [{"member": "AlN(10-10), with one NH₂ on each top Al and one H on each top N", "note": "Its radical was aimed by rule, with no wider search.", "r²SCAN+rVV10": -0.02, "HSE06-D3(BJ)": 0.14, "rev-vdW-DF2": -0.1, "RPBE": 0.07}, {"member": "α-cristobalite SiO₂(101) with 4.9 single silanols per nm²", "note": "Its radical was aimed by rule, with no wider search.", "r²SCAN+rVV10": 0.03, "HSE06-D3(BJ)": 0.2, "rev-vdW-DF2": -0.04, "RPBE": 0.11}], "agreement": {"margin": 0.03, "all methods but RPBE": {"on_each_member's_sign": {"agree": 0, "disagree": 2}, "on_each_pair's_order": {"agree": 1, "disagree": 0}}, "all methods": {"on_each_member's_sign": {"agree": 0, "disagree": 2}, "on_each_pair's_order": {"agree": 1, "disagree": 0}}, "HSE06-D3(BJ) against r²SCAN+rVV10": {"on_each_member's_sign": {"agree": 0, "disagree": 0, "too_close_to_tell": 2}, "on_each_pair's_order": {"agree": 1, "disagree": 0}, "mean_difference": 0.165, "mean_absolute_difference_as_percent_of_the_mean_size": null, "mean_absolute_difference_in_changes_between_members_as_percent_of_their_mean_size": 20.0}, "rev-vdW-DF2 against r²SCAN+rVV10": {"on_each_member's_sign": {"agree": 0, "disagree": 0, "too_close_to_tell": 2}, "on_each_pair's_order": {"agree": 1, "disagree": 0}, "mean_difference": -0.075, "mean_absolute_difference_as_percent_of_the_mean_size": null, "mean_absolute_difference_in_changes_between_members_as_percent_of_their_mean_size": 20.0}, "RPBE against r²SCAN+rVV10": {"on_each_member's_sign": {"agree": 0, "disagree": 0, "too_close_to_tell": 2}, "on_each_pair's_order": {"agree": 1, "disagree": 0}, "mean_difference": 0.085, "mean_absolute_difference_as_percent_of_the_mean_size": null, "mean_absolute_difference_in_changes_between_members_as_percent_of_their_mean_size": 20.0}}}, {"quantity": "the adsorption energy, in eV", "methods_and_checks": ["Plane-wave PAW DFT on slabs in VASP 6.6.1, with no zero-point terms. A learned potential proposed the structures, r²SCAN+rVV10 converged them, and any other method is a single point on those. This sort of step hasn't been checked against measurements. Where 17 of our saddles' energies from the gas were set against experiments, mostly for small molecules on silicon and metals, r²SCAN+rVV10 was off by 0.38 eV on average (70% of their mean size), and too low in 16. On the same structures the error was 0.30 eV (55%) in rev-vdW-DF2, 0.28 eV (51%) in RPBE. These checks, and any counts of repeated searches, are from calculations in our DFT code, another code. On our DFT code's structures for 81 cases, VASP's barriers and energies differed from that code's by a mean 0.016 eV in r²SCAN+rVV10 (1.4% of their mean size), by 0.009 eV or less in HSE06-D3(BJ) and RPBE (under 1%), and by 0.031 eV in rev-vdW-DF2 (3%). In the 38 quickest of 64 cases that were repeated whole, r²SCAN+rVV10's values differed by a median 0.013 eV (1%). But three of those searches ended with another path or site, and had values up to fourfold, or 1.5 eV, apart. RPBE has no dispersion term, so can put a state that dispersion binds, as it does a large adsorbed molecule, far too high. The methods' agreement is therefore also counted without it."], "members": [{"member": "AlN(10-10), with one NH₂ on each top Al and one H on each top N", "note": "Its radical was aimed by rule, with no wider search.", "r²SCAN+rVV10": -0.05, "HSE06-D3(BJ)": 0.06, "rev-vdW-DF2": -0.07, "RPBE": 0.07}, {"member": "α-cristobalite SiO₂(101) with 4.9 single silanols per nm²", "note": "Its radical was aimed by rule, with no wider search.", "r²SCAN+rVV10": -0.03, "HSE06-D3(BJ)": 0.04, "rev-vdW-DF2": -0.03, "RPBE": 0.09}], "agreement": {"margin": 0.03, "all methods but RPBE": {"on_each_member's_sign": {"agree": 0, "disagree": 1, "too_close_to_tell": 1}, "on_each_pair's_order": {"agree": 0, "disagree": 0, "too_close_to_tell": 1}}, "all methods": {"on_each_member's_sign": {"agree": 0, "disagree": 1, "too_close_to_tell": 1}, "on_each_pair's_order": {"agree": 0, "disagree": 0, "too_close_to_tell": 1}}, "HSE06-D3(BJ) against r²SCAN+rVV10": {"on_each_member's_sign": {"agree": 0, "disagree": 1, "too_close_to_tell": 1}, "on_each_pair's_order": {"agree": 0, "disagree": 0, "too_close_to_tell": 1}, "mean_difference": 0.09, "mean_absolute_difference_as_percent_of_the_mean_size": 225.0, "mean_absolute_difference_in_changes_between_members_as_percent_of_their_mean_size": null}, "rev-vdW-DF2 against r²SCAN+rVV10": {"on_each_member's_sign": {"agree": 1, "disagree": 0, "too_close_to_tell": 1}, "on_each_pair's_order": {"agree": 0, "disagree": 0, "too_close_to_tell": 1}, "mean_difference": -0.01, "mean_absolute_difference_as_percent_of_the_mean_size": 25.0, "mean_absolute_difference_in_changes_between_members_as_percent_of_their_mean_size": null}, "RPBE against r²SCAN+rVV10": {"on_each_member's_sign": {"agree": 0, "disagree": 1, "too_close_to_tell": 1}, "on_each_pair's_order": {"agree": 0, "disagree": 0, "too_close_to_tell": 1}, "mean_difference": 0.12, "mean_absolute_difference_as_percent_of_the_mean_size": 300.0, "mean_absolute_difference_in_changes_between_members_as_percent_of_their_mean_size": null}}}, {"quantity": "the reaction energy, in eV", "methods_and_checks": ["Plane-wave PAW DFT on slabs in VASP 6.6.1, with no zero-point terms. A learned potential proposed the structures, r²SCAN+rVV10 converged them, and any other method is a single point on those. This sort of step hasn't been checked against measurements. Where 17 of our saddles' energies from the gas were set against experiments, mostly for small molecules on silicon and metals, r²SCAN+rVV10 was off by 0.38 eV on average (70% of their mean size), and too low in 16. On the same structures the error was 0.30 eV (55%) in rev-vdW-DF2, 0.28 eV (51%) in RPBE. These checks, and any counts of repeated searches, are from calculations in our DFT code, another code. On our DFT code's structures for 81 cases, VASP's barriers and energies differed from that code's by a mean 0.016 eV in r²SCAN+rVV10 (1.4% of their mean size), by 0.009 eV or less in HSE06-D3(BJ) and RPBE (under 1%), and by 0.031 eV in rev-vdW-DF2 (3%). In the 38 quickest of 64 cases that were repeated whole, r²SCAN+rVV10's values differed by a median 0.013 eV (1%). But three of those searches ended with another path or site, and had values up to fourfold, or 1.5 eV, apart. RPBE has no dispersion term, so can put a state that dispersion binds, as it does a large adsorbed molecule, far too high. The methods' agreement is therefore also counted without it."], "members": [{"member": "AlN(10-10), with one NH₂ on each top Al and one H on each top N", "note": "Its radical was aimed by rule, with no wider search.", "r²SCAN+rVV10": -0.52, "HSE06-D3(BJ)": -0.32, "rev-vdW-DF2": -0.56, "RPBE": -0.49}, {"member": "α-cristobalite SiO₂(101) with 4.9 single silanols per nm²", "note": "Its radical was aimed by rule, with no wider search.", "r²SCAN+rVV10": -0.41, "HSE06-D3(BJ)": -0.21, "rev-vdW-DF2": -0.44, "RPBE": -0.38}], "agreement": {"margin": 0.03, "all methods but RPBE": {"on_each_member's_sign": {"agree": 2, "disagree": 0}, "on_each_pair's_order": {"agree": 1, "disagree": 0}}, "all methods": {"on_each_member's_sign": {"agree": 2, "disagree": 0}, "on_each_pair's_order": {"agree": 1, "disagree": 0}}, "HSE06-D3(BJ) against r²SCAN+rVV10": {"on_each_member's_sign": {"agree": 2, "disagree": 0}, "on_each_pair's_order": {"agree": 1, "disagree": 0}, "mean_difference": 0.2, "mean_absolute_difference_as_percent_of_the_mean_size": 43.0, "mean_absolute_difference_in_changes_between_members_as_percent_of_their_mean_size": 0.0}, "rev-vdW-DF2 against r²SCAN+rVV10": {"on_each_member's_sign": {"agree": 2, "disagree": 0}, "on_each_pair's_order": {"agree": 1, "disagree": 0}, "mean_difference": -0.035, "mean_absolute_difference_as_percent_of_the_mean_size": 7.5, "mean_absolute_difference_in_changes_between_members_as_percent_of_their_mean_size": 9.1}, "RPBE against r²SCAN+rVV10": {"on_each_member's_sign": {"agree": 2, "disagree": 0}, "on_each_pair's_order": {"agree": 1, "disagree": 0}, "mean_difference": 0.03, "mean_absolute_difference_as_percent_of_the_mean_size": 6.5, "mean_absolute_difference_in_changes_between_members_as_percent_of_their_mean_size": 0.0}}}]}